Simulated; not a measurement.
{"formula": "KMnTeO6", "space_group": "P312", "property": "band gap", "method": {"name": "HSE06, without phonons or spin–orbit coupling, but for the values that name the coupling", "program": "dft", "known_error": "In our tests on 44 magnetic insulators of 3d metals, HSE06 missed the measured gap, mostly an edge of absorption, by 0.7 eV on average, and was usually too wide."}, "notes": ["The least direct gap is taken within one spin.", "HSE06's band edges were sought on its k-mesh, at points where the ground state's bands lie at or near their edges, and where its own levels pointed to a narrower gap. So a place that symmetry doesn't fix is usually taken from those bands, and is only rough.", "HSE06 can hold up moments and open a false gap in a compound that is really a metal, as many with one d electron or a mixed valence are.", "That is with the moments along c, and is only an estimate, since a magnet's band edges may be other states in the two methods.", "Coordinates of k are in the reciprocal axes of the conventional cell.", "The remaining notes are on the crystal's structure and ground state.", "r²SCAN can choose the wrong magnetic order, or give one to a crystal that really has none."], "caution": "The crystal's structure or ground state is in some doubt; see the notes after the results.", "structure": {"cell": {"a": 5.052, "c": 6.012}, "sites": [["K", "1a", 0, 0, 0], ["Mn", "1d", "1/3", "2/3", 0.5], ["Te", "1f", "2/3", "1/3", 0.5], ["O", "6l", 0.0104, 0.3939, 0.6791]], "relaxed_in": "r²SCAN", "starting_structure": "a calculated one from the Alexandria database"}, "values": {"band_gap_eV": 1.2, "gap_type": "indirect, but nearly direct", "valence_top_at": "M", "conduction_bottom_at": "near k = (0.3, 0, 0)", "least_direct_gap_eV": 1.21, "least_direct_gap_at": "M", "band_gap_with_spin_orbit_eV": 1.2}, "ground_state": {"method": "r²SCAN", "program": "dft", "energy_above_hull_meV_per_atom": 93, "band_gap_eV": 0.19, "band_gap_with_spin_orbit_eV": 0.19, "magnetic_order": "ferromagnetic", "kind_of_order_is_decided_in_this_method": false}, "notes_on_the_results": {"notes": ["At their nearest, the two edges' k-points lie 0.30 Å⁻¹ apart.", "Both edges belong to the majority spin.", "Spin–orbit coupling doesn't change the gap in r²SCAN on this structure, and so is taken not to change HSE06's.", "The coupling changes the ground state's gap by at most a third, and on average narrows its direct gaps by under a third of the least one, so the bands are taken not to be inverted by it.", "The remaining notes are on the crystal's structure and ground state.", "The magnetic order is undecided, since the lowest states are too close to rank with confidence.", "A distortion to a lower symmetry strains the crystal by up to 2.1% and shifts atoms by up to 0.07 Å, which is averaged out in the structure that is given."]}, "run_times": {"this_property": ["HSE06 single point with band energies (9 atoms, 48 k-points, bands at 4 k-points, spin-polarised): 22 s on 16 vCPUs (AMD EPYC)."]}}